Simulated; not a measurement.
{"formula": "La4FeSb2Se10", "space_group": "Pbcm", "property": "a calculation that gave no result", "of": "relaxed structure and ground state", "method": {"name": "r²SCAN", "program": "ABINIT 10.8.3", "in_general": "The crystal is relaxed with density functional theory in ABINIT, a plane-wave PAW code, using r²SCAN, a meta-GGA functional, with spin. DFT starts from a learned potential's guess (PET-MAD or PET-OMat) where that lies near the starting structure, and from the starting structure too where the guess goes far. A few collinear magnetic orders are tried wherever a moment survives, and the relaxation keeps the starting symmetry unless such an order lowers it. All this is at 0 K, for perfectly ordered crystals, without zero-point energy, spin–orbit coupling, a Hubbard U or long-range dispersion forces. ABINIT's PAW files are the JTH set, which was made with PBE."}, "notes": ["Its times may leave out other runs that it had begun."], "structure": {"relaxed_in": null, "starting_structure": "a measured one from the Crystallography Open Database", "before_relaxation": {"space_group": "Pbcm", "cell": {"a": 15.596, "b": 7.869, "c": 13.96}, "sites": [["La", "4c", 0.1208, 0.25, 0], ["La", "4c", 0.6236, 0.25, 0], ["La", "4d", 0.188, 0.6262, 0.25], ["La", "4d", 0.4354, 0.371, 0.25], ["Fe", "4c", 0.3764, 0.25, 0], ["Sb", "4d", 0.034, 0.9507, 0.25], ["Sb", "4d", 0.2842, 0.0493, 0.25], ["Se", "4d", 0.1292, 0.2439, 0.25], ["Se", "4d", 0.3706, 0.7579, 0.25], ["Se", "8e", 0.0444, 0.5813, 0.1029], ["Se", "8e", 0.207, 0.5836, 0.6026], ["Se", "8e", 0.2885, 0.0756, 0.6027], ["Se", "8e", 0.4652, 0.0824, 0.1061]]}}, "notes_on_the_results": {"notes": ["It was stopped before it finished."]}, "run_times": {"this_calculation": ["The learned potential PET-OMat, first guess at the structure, which DFT may not use (68 atoms): 9 s on 4 vCPUs (AMD EPYC).", "ABINIT, r²SCAN single point, unfinished (68 atoms, 4 k-points, spin-polarised, light settings): 3.6 h on 32 vCPUs (Intel Xeon).", "Together these used 116 vCPU-hours."]}}